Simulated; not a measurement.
{"formula": "InTiTe2", "space_group": "P-3m1", "property": "relaxed structure and formation energy", "method": {"name": "r²SCAN+rVV10", "program": "dft"}, "notes": ["A learned potential took the relaxation's first steps, and DFT finished it. No distortion of lower symmetry was looked for, except any that an order of spins or orbitals brings, so the crystal may be unstable against one.", "The values with spin–orbit coupling rest on a further run, with no atom moved and the spins started along c. All the others leave it out.", "The hull is built from a list of measured and predicted phases of these elements, in the same method. Most of those were relaxed by a learned potential and then loosely by DFT, which in a few left the potential's cell as it was.", "In our tests the cohesive energies of 22 transition metals missed by 0.4 eV per atom on average, and a compound carries its elements' errors in proportion.", "The states at the Fermi level are averaged over about 0.1 eV.", "The formation energy is relative to fcc In, ω-Ti (lower in r²SCAN+rVV10 than its usual form) and trigonal Te.", "Our list of phases has no other structure of this formula, so none was compared.", "r²SCAN+rVV10 can give a metal moments that are too large, or that the real one lacks, and can choose the wrong order."], "caution": "Some of these results are doubtful; see the notes after them.", "structure": {"cell": {"a": 3.925, "c": 8.34}, "sites": [["In", "1a", 0, 0, 0], ["Ti", "1b", 0, 0, 0.5], ["Te", "2d", "1/3", "2/3", 0.3016]], "relaxed_in": "r²SCAN+rVV10", "before_relaxation": {"source": "a calculated one from the Alexandria database", "space_group": "P-3m1", "cell": {"a": 3.827, "c": 8.794}, "sites": [["In", "1a", 0, 0, 0], ["Ti", "1b", 0, 0, 0.5], ["Te", "2d", "1/3", "2/3", 0.3057]]}}, "values": {"formation_energy_eV_per_atom": -0.578, "energy_above_hull_meV_per_atom": 80, "cohesive_energy_eV_per_atom": 3.72, "band_gap_eV": 0.0, "states_at_fermi_level_per_eV_per_atom": 0.38, "unenhanced_sommerfeld_coefficient_mJ_per_K2_per_mol_of_atoms": 0.91, "density_g_per_cm3": 6.24, "volume_Å3_per_atom": 27.82, "magnetic_order": "ferromagnetic", "kind_of_order_is_decided_in_this_method": false, "net_moment_μB_per_formula_unit": 0.8, "formation_energy_with_spin_orbit_eV_per_atom": -0.571, "band_gap_with_spin_orbit_eV": 0.0, "states_at_fermi_level_with_spin_orbit_per_eV_per_atom": 0.37, "dimensions_of_bonding": 3, "is_polar": false, "nearest_neighbours_Å": {"Ti–Te": 2.81, "In–Te": 3.39}, "neighbours": {"In": "6 Te at 3.39 Å", "Ti": "6 Te at 2.81 Å [TiTe₆ octahedron]", "Te": "3 Ti at 2.81 Å and 3 In at 3.39 Å"}, "shortest_distances_of_other_pairs_Å": {"In–In": 3.92, "Ti–Ti": 3.92}, "lowest_mixture_of_other_formulas": [{"formula": "Ti3Te4", "space_group": "C2/m", "share_of_atoms": 0.533, "formation_energy_eV_per_atom": -0.875, "structure_is_from": "the Materials Project"}, {"formula": "InTe", "space_group": "R3m", "share_of_atoms": 0.391, "formation_energy_eV_per_atom": -0.439, "structure_is_by_analogy": true}, {"formula": "Ti2In5", "space_group": "P4/mbm", "share_of_atoms": 0.076, "formation_energy_eV_per_atom": -0.264, "structure_is_from": "the Materials Project"}], "energy_above_that_mixture_meV_per_atom": 80}, "notes_on_the_results": {"notes": ["Through its 6 Te, In shares faces with 2 Ti, edges with 6 In, and corners with 12 Ti. Through its 6 Te, Ti shares faces with 2 In, edges with 6 Ti, and corners with 12 In.", "The magnetic order is undecided, since the lowest states are too close to rank with confidence."], "on_the_method": {"known_error": "On compounds with a large volume per atom in our tests, it missed measured formation enthalpies by 0.06 eV per atom and volumes by 1.7% on average. Its competing phases and elements may have used any of our builds. Put on one zero, their energies agreed within 0.13 meV per atom in nine of ten, but about one magnetic run in fifty ended in another state."}}, "run_times": {"relaxation_and_ground_state": ["The learned potential PET-MAD, first guess at the structure, which DFT may not use (4 atoms): 12 s on 4 vCPUs (AMD EPYC).", "r²SCAN+rVV10 single point, 7 runs: from 8 s (4 atoms, 108 k-points, spin-polarised) to 14 s (4 atoms, 576 k-points, spin-polarised, light settings) on 4 vCPUs (AMD EPYC), summing to 74 s.", "r²SCAN+rVV10 single point, 4 runs (spin-polarised, light settings): from 8 s (8 atoms, 250 k-points) to 22 s (16 atoms, 144 k-points) on 16 vCPUs (AMD EPYC), summing to 59 s.", "r²SCAN+rVV10 relaxation, 3 runs (spin-polarised): from 18 s (4 atoms, 450 k-points, 9 steps) to 38 s (8 atoms, 1,156 k-points, 5 steps) on 16 vCPUs (AMD EPYC), summing to 80 s.", "r²SCAN+rVV10 single point with band energies (4 atoms, 2,312 k-points, bands at 202 k-points, spin-polarised): 13 s on 16 vCPUs (AMD EPYC).", "r²SCAN+rVV10 single point with density of states (4 atoms, 1,575 k-points, spin-polarised): 14 s on 16 vCPUs (AMD EPYC).", "r²SCAN+rVV10+SOC single point with density of states (4 atoms, 1,575 k-points): 25 s on 16 vCPUs (AMD EPYC).", "Together these used 57 vCPU-minutes."]}}